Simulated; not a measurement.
{"formula": "BaAg2SnTe3S", "space_group": "P1", "property": "spin–orbit splittings at the band edges", "method": {"name": "r²SCAN with spin–orbit coupling", "program": "dft", "known_error": "In our tests on 11 semiconductors with no atom heavier than tellurium, r²SCAN's split-off energies were typically 5% under the measured ones (in Carrier and Wei, arXiv:cond-mat/0403409), while its gaps are usually too narrow, and its spin splittings have had only one test against measurement (Sakano et al., arXiv:1205.3005)."}, "notes": ["The bands, and so the gap, were made self-consistent with spin–orbit coupling, with no atom moved.", "Coordinates of k are in the reciprocal axes of the conventional cell.", "The remaining notes are on the crystal's structure and ground state.", "r²SCAN+rVV10 puts Cu's and Ag's filled d levels too high, so such a compound's gap is typically 0.6 to 1.1 eV too narrow, and can close."], "caution": "Some of these results are doubtful; see the notes after them.", "structure": {"cell": {"a": 6.912, "b": 6.779, "c": 6.979, "alpha": 109.98, "beta": 116.33, "gamma": 101.41}, "sites": [["Ag", "1a", 0, 0, 0], ["Ag", "1a", 0.3973, 0.4236, 0.1757], ["Ba", "1a", 0.1576, 0.7306, 0.502], ["Sn", "1a", 0.7132, 0.1859, 0.5116], ["Te", "1a", 0.0961, 0.5794, 0.9205], ["Te", "1a", 0.3243, 0.2535, 0.4969], ["Te", "1a", 0.6582, 0.1785, 0.0923], ["S", "1a", 0.7365, 0.8468, 0.5468]], "relaxed_in": "r²SCAN+rVV10", "starting_structure": "a calculated one from the Open Quantum Materials Database"}, "values": {"r²SCAN_gap_without_the_coupling_eV": 0.35, "r²SCAN_gap_with_the_coupling_eV": 0.37, "valence_top_at": "near k = (0.5, 0.46, −0.46)", "conduction_bottom_at": "near k = (0.49, 0.5, −0.48)", "valence_spin_splitting_meV": 45, "valence_spin_splitting_coefficient_α_eV_Å": 0.57, "conduction_spin_splitting_meV": 23, "conduction_spin_splitting_coefficient_α_eV_Å": 0.62}, "ground_state": {"method": "r²SCAN+rVV10", "program": "dft", "energy_above_hull_meV_per_atom": 55, "magnetic_order": "none"}, "notes_on_the_results": {"notes": ["r²SCAN's gap with the coupling, 0.37 eV, is well under HSE06's with spin–orbit coupling, 0.79, which can make the spin splittings many times too large.", "Without the coupling, neither edge is a threefold level that lies clear of the other bands, so no split-off energy is given.", "Spins at the valence edge: the band's two branches lie 45 meV apart. The edge lies 0.047 Å⁻¹ from the zone-boundary point k = (0.5, 0.5, −0.5), where time reversal makes them meet, and 13 meV higher than the band there. Near that point they part by 2αk, with a linear coefficient α of 0.57 eV Å roughly along [0 1 −3], 0.24 along [1 −3 −1], and 0.19 at right angles to both. The spins mix Rashba's pattern with a radial one. Their component along any one axis makes up at most 80% of their squared length, with each direction of k weighted by its splitting squared. Rashba's pattern makes up 27% of the spins' squared length, with the same weights.", "Spins at the conduction edge: the band's two branches lie 23 meV apart. The edge lies 0.020 Å⁻¹ from the zone-boundary point k = (0.5, 0.5, −0.5), where time reversal makes them meet, and 6.3 meV lower than the band there. Near that point they part by 2αk, with a linear coefficient α of 0.62 eV Å along [1 0 −3], 0.16 roughly along [3 2 2], and 0.10 at right angles to both. The spins keep mostly to one axis, roughly along [2 3 1]. Their component along it makes up 93% of their squared length, with each direction of k weighted by its splitting squared. Rashba's pattern makes up 52% of the spins' squared length, with the same weights.", "The remaining notes are on the crystal's structure and ground state.", "The crystal's relaxation moved far from the starting structure."]}, "run_times": {"this_property": ["r²SCAN single point (8 atoms, 48 k-points): 20 s on 4 vCPUs (AMD EPYC).", "r²SCAN single point (8 atoms, 180 k-points): 15 s on 16 vCPUs (AMD EPYC).", "r²SCAN single point with band energies (8 atoms, 120 k-points, bands at 260 k-points): 27 s on 16 vCPUs (AMD EPYC).", "r²SCAN single point with band energies (8 atoms, 120 k-points, bands at 7 k-points): 39 s on 4 vCPUs (AMD EPYC).", "r²SCAN+SOC single point with band energies (8 atoms, 4×4×4 k-mesh, with a search for the band edges over many further k-points): 1.9 min on 16 vCPUs (AMD EPYC).", "Together these used 45 vCPU-minutes."]}}